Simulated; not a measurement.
{"formula": "HgF", "space_group": "I4/mmm", "property": "relaxed structure and ground state", "method": {"name": "PBEsol", "program": "VASP 6.6.1", "in_general": "The crystal is relaxed with density functional theory in VASP, a plane-wave PAW code, using PBEsol, a GGA functional, with spin. DFT starts from a learned potential's guess (PET-MAD or PET-OMat) where that lies near the starting structure, and from the starting structure too where the guess goes far. A few collinear magnetic orders are tried wherever a moment survives, and the relaxation keeps the starting symmetry unless such an order lowers it. All this is at 0 K, for perfectly ordered crystals, without zero-point energy, spin–orbit coupling, a Hubbard U or long-range dispersion forces. VASP gives the energies, forces and stresses, and our own optimiser moves the atoms and the cell, with the stress corrected for the finite cutoff."}, "structure": {"cell": {"a": 3.681, "c": 10.884}, "sites": [["Hg", "4e", 0, 0, 0.1162], ["F", "4e", 0, 0, 0.3122]], "relaxed_in": "PBEsol", "starting_structure": "a measured one from the Crystallography Open Database", "before_relaxation": {"space_group": "I4/mmm", "cell": {"a": 3.66, "c": 10.9}, "sites": [["Hg", "4e", 0, 0, 0.111], ["F", "4e", 0, 0, 0.323]]}}, "values": {"volume_Å3_per_atom": 18.44, "density_g_per_cm3": 9.89, "formation_energy_eV_per_atom": -1.181, "band_gap_eV": 1.68, "least_direct_gap_eV": 2.63, "magnetic_order": "none"}, "measured": ["Measured at an unlisted temperature: a = 3.660 Å and c = 10.900 Å (Wyckoff, Crystal Structures, volume 1, 1963; COD 9008977). The relaxed volume is 1.0% larger. In the measured cell, the relaxed fractional coordinates put every atom within 0.12 Å of its measured place."], "notes_on_the_results": {"notes": ["Relaxed HgF: space group I4/mmm, 4 atoms in the primitive cell, 18.44 Å³ per atom, 9.89 g/cm³", "Neighbours: Hg has 5 F (1 at 2.13 and 4 at 2.72 Å) and 1 Hg at 2.53 Å. F has 5 Hg (1 at 2.13 and 4 at 2.72 Å).", "The strongest bonds, judged by their lengths, form separate Hg₂F₂ groups, and the shortest contact between those is Hg–F at 2.72 Å.", "Formation energy: −1.181 eV per atom, from solid Hg (space group R-3m) and F₂ molecules.", "Magnetism: no moments survive from a start with parallel spins.", "Band gap (PBEsol): 1.68 eV, indirect, from a point near k = (0.42, 0.42, 0.92) to the zone-boundary point k = (0, 0, 1). The least direct gap is 2.63 eV, at the zone-boundary point k = (0, 0, 1). Here k is in the reciprocal axes of the conventional cell."]}, "run_times": {"this_calculation": ["VASP, PBEsol single point (4 atoms, 75 k-points, spin-polarised, light settings): 17 s on 16 vCPUs (Intel Xeon).", "The learned potential PET-OMat, finite-difference Hessian to precondition DFT's relaxation, 2 runs (4 atoms): 8 to 10 s each on 4 vCPUs (Intel Xeon).", "VASP, PBEsol relaxation, 2 runs (4 atoms): 45 s (256 k-points, 3 steps) and 3.9 min (75 k-points, 4 steps) on 16 vCPUs.", "VASP, PBEsol single point with band energies (4 atoms, 147 k-points, bands at 99 k-points): 31 s on 16 vCPUs (Intel Xeon).", "Together these used 89 vCPU-minutes."]}}